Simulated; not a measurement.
{"formula": "KBaFeO3", "space_group": "Cmce", "property": "altermagnetism and spin splitting", "method": {"name": "r²SCAN+U (U = 2.5 eV on Fe)", "program": "dft", "known_error": "Its classing of a given order agreed with a second analysis for all 137 antiferromagnets in our tests, so it is as sure as the calculated order and structure."}, "notes": ["In the calculated order, spins are opposed in all of the Fe–Fe pairs at 3.65 Å and in none at 5.12 Å. The real crystal's pattern can be another.", "The remaining notes are on the crystal's structure and ground state.", "In our tests on oxides, the gap in r²SCAN with a U missed measured ones by 0.5 eV on average, and was about as often too wide as too narrow.", "r²SCAN+U can choose the wrong magnetic order, or give one to a crystal that really has none."], "structure": {"cell": {"a": 5.813, "b": 11.56, "c": 12.803}, "sites": [["K", "8f", 0, 0.0479, 0.1416], ["Ba", "8f", 0, 0.1434, 0.5808], ["Fe", "8f", 0, 0.2304, 0.3365], ["O", "8e", 0.25, 0.2685, 0.25], ["O", "8f", 0, 0.0753, 0.3764], ["O", "8f", 0, 0.1703, 0.9511]], "relaxed_in": "r²SCAN+U (U = 2.5 eV on Fe)", "starting_structure": "a measured one from the Crystallography Open Database"}, "values": {"is_altermagnet": false, "largest_spin_moment_within_a_sphere_μB": 3.65, "best_other_order_less_best_altermagnet_meV_per_magnetic_atom": -1.0}, "ground_state": {"method": "r²SCAN+U", "program": "dft", "energy_above_hull_meV_per_atom": 0, "magnetic_order": "antiferromagnetic"}, "notes_on_the_results": {"notes": ["It isn't an altermagnet, since a translation takes one spin's atoms to the other's, which makes the two spins' bands the same at every k-point. Of the orders that were searched, the best altermagnet lies 1 meV per Fe higher. That compares the best order of each sort on the structure and k-points of the search's rougher runs, and so leaves out what each gains by relaxing."]}}